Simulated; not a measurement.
{"title": "Diffusion of Ag through Ta₂C, by Ta vacancies", "series": ["Ag in conducting carbides, on a metal's site", "Guests in Ta₂C, on the Ta site"], "method": "Plane-wave PAW DFT in our DFT code, in a neutral periodic cell of the ideal crystal, of fixed size, at 0 K, with no zero-point energy or spin–orbit coupling. The learned potentials PET-MAD-S 1.6 and PET-OMat-S 1.0 proposed starting structures, and give none of the values. r²SCAN relaxed them with quicker settings: a 2×2×2 k-mesh, a smearing of 0.2 eV, coarser grids, larger cores for a host's late metals, and plane waves that fade out around 390 eV. r²SCAN's energies are single points at those structures, on a 6×6×6 mesh (interpolated from a coarser one) with that cutoff at 450 eV and a search for lower electronic and magnetic states, and are extrapolated from a smearing of 0.1 eV to none. PBEsol, RPBE and optB86b-vdW gave single points on the coarse mesh, with spin only where r²SCAN has moments and with those structures stretched to each one's own lattice, and take r²SCAN's correction for the mesh. HSE06 did likewise at r²SCAN's lattice, for r²SCAN's lowest form and highest saddle alone, though a hybrid on so coarse a mesh is unreliable in a conductor. Tantalum has 13 valence electrons.", "search": "As the barrier was high, each potential led a search of its own. In the one that is kept, the potential found 34 forms and tried 196 paths between them. Over both, r²SCAN made 35 relaxations, screened the saddles that could matter by single points, and made 20 climbing-image elastic bands, from bent starts. No saddle's vibrations were calculated. The search allows one vacancy, within 5.5 Å of the guest, and at most one host atom on a wrong site, so it leaves out clusters of vacancies. This is diffusion through the perfect lattice, while in a real film grain boundaries are often much faster.", "definitions": "The migration barrier is the highest saddle of the lowest path found on which the guest can travel without end, over the defect's lowest form. The pair has to travel as a whole, so the vacancy must also get round the guest, or leave it and come back. A binding energy is positive where the two attract. The activation energies are the highest saddle over the lone guest on its site, with and without the cost of making the vacancy, and hold at low temperature while few guests are paired. But where a vacancy costs less than the binding energy, most guests on these sites are paired in equilibrium, so the one with equilibrium vacancies counts from the pair, and equals the migration barrier. Clusters aren't allowed for. A guest that prefers another sort of site has to pay that difference too. A removed host atom goes to a reservoir at either of two limits. Each is where the host meets that pure element (body-centred cubic Ta; diamond) or, if that comes first, where the other element's vacancies cost nothing. Each method has its own limits, which are named as in r²SCAN. These are outer bounds, which ignore antisites, the host's other compounds and any that the guest would form. A relaxation volume is by how much the defect would swell the crystal at a fixed shape (which the bulk modulus also assumes), and directions are on the conventional cell's three axes.", "known_errors": "Against measurements, the main method's activation energies with equilibrium vacancies, taken at a pure element's chemical potential or midway between the two and not at these records' narrower limits, were 51% off on average (2.25 eV, and at worst 101% too high, for Mo in MoSi₂) for 10 cases in TiC, ZrC, NbC, NiAl, MoSi₂, TiSi₂, CoSi₂ and TiN, and 9 were too high. That misses our mark for the values. The other functionals erred alike. The cell's size and the search's limits explain a part. The rest, which wasn't tested, is probably that real samples are off stoichiometry, and diffuse by clusters of defects or along boundaries. So diffusion in a real film may be many decades faster. The barrier wasn't checked apart from the other terms. In tests, a final mesh 1.6 times as dense moved 9 barriers by 0.01 eV on average (0.4% of their size, and 0.03 eV at most), and 21 vacancies' formation energies by 0.03 eV on average (1.4% of their size, and 0.13 eV at most). Cells of twice the size moved 14 barriers by 0.09 eV on average (3.0% of their size, and 0.39 eV at most), and 12 vacancies' formation energies by 0.07 eV on average (2.3% of their size, and 0.29 eV at most). VASP in our DFT code's place moved 7 barriers by 0.01 eV on average (0.3% of their size, and 0.02 eV at most), and 4 vacancies' formation energies by 0.01 eV on average (0.3% of their size, and 0.02 eV at most). The search can miss a lower path or form. Of 53 routes that a test searched again, twice as hard and with other potentials, 4 ended with a saddle or a resting form over 0.1 eV lower, and 2 with one that much higher, by up to 23% of the barrier. Binding energies are less sure in proportion. The denser mesh moved 7 of them by 0.03 eV on average (9% of their size, and 0.06 eV at most), and the larger cells moved 10 by 0.04 eV (10%, and 0.14 eV at most).", "doubts": ["Some of these results are doubtful; see the notes after them."], "host": {"name": "Ta₂C", "structure": "anti-CdI₂ type", "space_group": "P-3m1 (164)", "r²SCAN lattice constants, Å": [3.11, 3.11, 4.942], "r²SCAN bulk modulus, GPa": 270, "supercell": "108 sites, at least 11.85 Å from their images", "formation energy, eV per atom": {"r²SCAN": -0.73, "PBEsol": -0.67, "RPBE": -0.66, "optB86b-vdW": -0.66}, "r²SCAN mean Bader charges, e": {"Ta": 1.0, "C": -2.01}, "r²SCAN chemical potentials, in eV from the pure elements'": {"Ta-rich": {"Ta": 0.0, "C": -2.19}, "C-rich": {"Ta": -1.1, "C": 0.0}}}, "values": {"migration barrier, eV": {"r²SCAN": 3.77, "PBEsol": 3.71, "RPBE": 3.68, "optB86b-vdW": 3.65, "HSE06": 3.97}, "vacancy's formation energy, eV": {"against pure Ta": {"r²SCAN": 5.46, "PBEsol": 5.68, "RPBE": 5.16, "optB86b-vdW": 5.49}, "Ta-rich": {"r²SCAN": 5.46, "PBEsol": 5.68, "RPBE": 5.16, "optB86b-vdW": 5.49}, "C-rich": {"r²SCAN": 4.36, "PBEsol": 4.68, "RPBE": 4.17, "optB86b-vdW": 4.5}}, "activation energy with equilibrium vacancies, eV": {"Ta-rich": {"r²SCAN": 8.03, "PBEsol": 7.74, "RPBE": 7.45, "optB86b-vdW": 7.62}, "C-rich": {"r²SCAN": 6.93, "PBEsol": 6.74, "RPBE": 6.46, "optB86b-vdW": 6.63}}, "binding energy of the lowest pair, eV": {"r²SCAN": 1.2, "PBEsol": 1.66, "RPBE": 1.39, "optB86b-vdW": 1.52}, "activation energy at a fixed concentration of vacancies, eV": {"r²SCAN": 2.57, "PBEsol": 2.06, "RPBE": 2.29, "optB86b-vdW": 2.13}, "r²SCAN binding energy of a pair 4.94 Å apart, partly with the quicker settings, eV": 0.05, "the path's highest hop that moves the guest": {"in which": "the guest moves 2.95 Å", "its top over the lowest pair, eV": {"r²SCAN": 1.66, "PBEsol": 1.73, "RPBE": 1.56, "optB86b-vdW": 1.64}}, "directions": "That barrier is for travel within the (0 0 1) plane or any equivalent. A vacancy that goes further than 5.5 Å from the guest wasn't tried, and might open more directions at that barrier.", "migration barrier in all three dimensions (an upper bound), eV": {"PBEsol": 5.3, "RPBE": 4.93, "optB86b-vdW": 5.2}}, "rates": {"about": "Each is log₁₀ of a rate in s⁻¹, as ν exp(−E/kT) with that functional's energy. ν is 2.9 THz, the frequency in a sine-shaped well of the limiting hop's r²SCAN height, length and mass. That leaves out the entropy and the number of equivalent hops, which can add two or more decades, and an error of 0.1 eV is 0.75 decades at 400 °C.", "one pair's passages over the highest saddle": {"100 °C": {"r²SCAN": -38.4, "PBEsol": -37.7, "RPBE": -37.3, "optB86b-vdW": -36.8}, "400 °C": {"r²SCAN": -15.7, "PBEsol": -15.3, "RPBE": -15.1, "optB86b-vdW": -14.8}, "800 °C": {"r²SCAN": -5.2, "PBEsol": -5.0, "RPBE": -4.8, "optB86b-vdW": -4.7}}}, "the lowest form, in r²SCAN": {"form": "The guest is on a site of Ta, 0.14 Å from its centre. Empty or shared sites: C (2.2 Å from the guest), C (2.2 Å from the guest), Ta (3.2 Å from the guest). An atom of C (4.1 Å from the guest) lies off the sites, 2.09 Å from an atom of Ta. An atom of C (4.1 Å from the guest) lies off the sites, 2.09 Å from an atom of Ta.", "guest's nearest atoms' distances, Å": {"C": [2.31], "Ta": [2.88, 2.96, 2.96]}, "guest's Bader charge, e": -0.7, "guest's Bader volume, Å³": 20.8, "guest's moment, μB": 0.0, "relaxation volume, Å³": -4.8, "atoms around the guest (x y z from it, Å)": "C -1.57 -0.91 1.43; Ta 1.49 0.86 -2.32; Ta -1.61 0.88 -2.33; Ta -0.05 -1.84 -2.33; Ta 1.51 2.64 0.12; Ta 3.04 -0.02 0.12; Ta -3.09 -0.02 0.13; Ta -1.56 -2.67 0.13; Ta -1.59 2.68 0.09; Ta 1.52 -2.72 0.09; Ta -1.55 0.90 2.62; Ta 0.00 -1.79 2.62"}, "the highest saddle, in r²SCAN": {"on a hop in which": "an atom of Ta moves 3.06 Å", "guest's nearest atoms' distances, Å": {"C": [2.41, 2.42], "Ta": [2.9, 2.91, 3.04, 3.05, 3.05, 3.11, 3.11, 3.12]}, "guest's Bader charge, e": -0.51, "guest's Bader volume, Å³": 19.1, "guest's moment, μB": 0.0, "relaxation volume, Å³": -2.2, "atoms around the guest (x y z from it, Å)": "C 1.75 -0.84 1.44; C 0.13 1.95 1.43; Ta 0.12 -1.72 -2.33; Ta -1.41 0.99 -2.34; Ta 1.70 1.00 -2.31; Ta -3.04 0.22 0.00; Ta 1.62 -2.58 0.18; Ta -2.04 -1.87 1.43; Ta -1.38 2.79 0.14; Ta -1.40 0.98 2.61; Ta 3.19 0.05 0.14; Ta 1.65 2.76 0.14; Ta 1.67 0.98 2.61; Ta 0.31 -1.72 2.75"}, "path": {"about": "Energies here are r²SCAN's with the quicker settings, over form A, which is the lowest with the final ones. These hops can be repeated without end, and each round advances the guest by 2.69 Å along [1 -1 0] on average.", "forms": {"A": {"energy, eV": 0.0, "form": "The guest is on a site of Ta, 0.14 Å from its centre. Empty or shared sites: C (2.2 Å from the guest), C (2.2 Å from the guest), Ta (3.2 Å from the guest). An atom of C (4.1 Å from the guest) lies off the sites, 2.09 Å from an atom of Ta. An atom of C (4.1 Å from the guest) lies off the sites, 2.09 Å from an atom of Ta."}, "B": {"energy, eV": 0.51, "form": "The guest is on a site of Ta, 0.14 Å from its centre. Empty or shared sites: C (2.2 Å from the guest), Ta (3.2 Å from the guest). An atom of C (4.0 Å from the guest) lies off the sites, 2.12 Å from an atom of Ta."}, "C": {"energy, eV": 0.74, "form": "The guest is on a site of Ta, 0.18 Å from its centre. Empty or shared sites: C (2.2 Å from the guest), Ta (3.0 Å from the guest). An atom of C (4.1 Å from the guest) lies off the sites, 2.14 Å from an atom of Ta."}, "D": {"energy, eV": 0.72, "form": "The guest is on a site of Ta, 0.2 Å from its centre. Empty or shared sites: C (2.2 Å from the guest), Ta (4.4 Å from the guest). An atom of C (4.1 Å from the guest) lies off the sites, 2.14 Å from an atom of Ta."}}, "hops": [{"from": "A", "to": "B", "in which": "an atom of C moves 2.31 Å", "top, eV": 2.68}, {"from": "B", "to": "C", "in which": "an atom of Ta moves 3.11 Å", "top, eV": 3.74}, {"from": "C", "to": "D", "in which": "an atom of Ta moves 3.06 Å", "top, eV": 3.73}, {"from": "D", "to": "C", "in which": "an atom of Ta moves 3.06 Å", "top, eV": 3.73}, {"from": "C", "to": "C", "in which": "the guest moves 2.95 Å", "top, eV": 1.64}, {"from": "C", "to": "B", "in which": "an atom of Ta moves 3.11 Å", "top, eV": 3.74}, {"from": "B", "to": "A", "in which": "an atom of C moves 2.31 Å", "top, eV": 2.68}]}, "notes_on_the_results": {"doubts": ["The host's atoms are arranged otherwise in the lowest pair than round the lone vacancy. The other methods take r²SCAN's choice for each, which may itself make their binding energies differ."]}, "run_times": ["r²SCAN relaxation of the perfect supercell, in our DFT code (108 atoms): 64 s on 16 vCPUs (AMD EPYC).", "r²SCAN single points at the full cutoff, on the fine mesh with a search for lower electronic states, and on the coarse mesh, in our DFT code, 3 runs (107 to 108 atoms): 574 to 1,641 s each on 16 vCPUs (AMD EPYC, AMD EPYC 9755).", "single points in PBEsol, RPBE, optB86b-vdW, in our DFT code, 3 runs (107 to 108 atoms): 95 to 133 s each on 8 vCPUs (AMD EPYC).", "relaxations of a reference crystal or molecule in each functional, in our DFT code, 8 runs (1 to 8 atoms): 5 to 25 s each on 8 vCPUs (AMD EPYC, Intel Xeon).", "a search for forms and paths with the learned potential PET-OMat-S 1.0, which only proposes structures (107 atoms): 874 s on 8 vCPUs (Intel Xeon).", "a stretch of the search for the lowest path, which is many r²SCAN relaxations and elastic bands, in our DFT code, 2 runs (107 atoms): 1,567 to 3,171 s each on 16 vCPUs (AMD EPYC 9755, Intel Xeon).", "a search for forms and paths with the learned potential PET-MAD-S 1.6, which only proposes structures (107 atoms): 2,006 s on 8 vCPUs (Intel Xeon).", "a stretch of the search for the lowest path, which is many r²SCAN relaxations and elastic bands, in our DFT code (107 atoms): 248 s on one H100.", "r²SCAN single points at the full cutoff, on the fine mesh with a search for lower electronic states, and on the coarse mesh, in our DFT code, 7 runs (107 atoms): 34 to 48 s each on one H100.", "single points in PBEsol, RPBE, optB86b-vdW, in our DFT code (107 atoms): 37 s on one H100.", "single points in HSE06, in our DFT code (107 atoms): 57 s on one H100.", "a search for single sites' forms with the learned potential PET-OMat-S 1.0, which only proposes structures, 2 runs (107 to 108 atoms): 30 to 214 s each on 4 vCPUs (AMD EPYC, Intel Xeon).", "r²SCAN relaxations of one site, in our DFT code, 2 runs (107 to 108 atoms): 81 to 220 s each on 8 vCPUs (AMD EPYC)."]}